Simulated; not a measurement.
{"series": "Monolayers with S as an adatom", "what_changes": "the host", "about": "These values are gathered from the members' own records, and the series may have further members that aren't given here. A pair of members is compared in the methods that have both. The methods disagree on it if two put it in opposite orders, each by more than any stated margin, and it's otherwise too close to tell if one is within that margin. Signs are counted likewise. A percentage is null where the mean size is within the margin. Agreement between methods doesn't show that they're right.", "quantities": [{"quantity": "the neutral defect's formation energy, with every element from its own phase, in eV", "methods_and_checks": ["Plane-wave DFT, of single defects or pairs in free-standing monolayers, in cells of 72 to 252 sites at Γ, with no spin–orbit coupling. Each charge's lowest shape and spin was searched for, and charged cells are corrected to a lone defect. HSE06, r²SCAN+rVV10 and rev-vdW-DF2 are relaxed on their own lattices. The screened hybrid, whose exact exchange follows the sheet's screening, is a single point on HSE06's structure. X_Y is X on a site of Y, v a vacancy, ad an adatom and i an interstitial. The levels missed their lab check, by about 15% of the gap against 12 that were measured on substrates, and ordered those no better than chance. HSE06's type of doping was right in 24 of 26 cases. No formation energy was checked against a measurement."], "members": [{"member": "S_ad in MoS₂", "HSE06": 1.15, "r²SCAN+rVV10": 1.04, "rev-vdW-DF2": 1.03}, {"member": "S_ad in WS₂", "HSE06": 1.31, "r²SCAN+rVV10": 1.2, "rev-vdW-DF2": 1.19}, {"member": "S_ad in WSe₂", "note": "At the charge 0 the same atoms were 0.7 eV lower as another defect, in HSE06, which isn't counted.", "HSE06": 1.49, "r²SCAN+rVV10": 1.44, "rev-vdW-DF2": 1.41}, {"member": "S_ad in MoSe₂", "HSE06": 1.37, "r²SCAN+rVV10": 1.31, "rev-vdW-DF2": 1.28}, {"member": "S_ad in MoTe₂", "HSE06": 1.01, "r²SCAN+rVV10": 0.95, "rev-vdW-DF2": 0.97}, {"member": "S_ad in h-BN", "HSE06": 2.26, "r²SCAN+rVV10": 2.3, "rev-vdW-DF2": 2.19}, {"member": "S_ad in InSe", "note": "In HSE06 the neutral adatom has moved one of the sheet's atoms 1.4 Å off its site, so this isn't a plain adatom's value.", "HSE06": 1.14, "r²SCAN+rVV10": 1.24, "rev-vdW-DF2": 1.09}, {"member": "S_ad in phosphorene", "HSE06": 0.04, "r²SCAN+rVV10": -0.01, "rev-vdW-DF2": 0.04}, {"member": "S_ad in HfS₂", "HSE06": 0.9, "r²SCAN+rVV10": 0.97, "rev-vdW-DF2": 0.82}, {"member": "S_ad in ZrS₂", "HSE06": 0.68, "r²SCAN+rVV10": 0.72, "rev-vdW-DF2": 0.6}, {"member": "S_ad in HfSe₂", "note": "In HSE06 the neutral adatom has moved one of the sheet's atoms 1.3 Å off its site, so this isn't a plain adatom's value.", "HSE06": 0.7, "r²SCAN+rVV10": 0.76, "rev-vdW-DF2": 0.57}, {"member": "S_ad in ZrSe₂", "note": "The defect overlaps its images, so this value depends on the cell's size. In r²SCAN+rVV10 it moves by +0.12 eV from Γ to the zone's boundary. In HSE06 the neutral adatom has moved one of the sheet's atoms 1.3 Å off its site, so this isn't a plain adatom's value.", "HSE06": 0.51, "r²SCAN+rVV10": 0.54, "rev-vdW-DF2": 0.38}, {"member": "S_ad in PtSe₂", "note": "The defect overlaps its images, so this value depends on the cell's size. In r²SCAN+rVV10 it moves by +0.14 eV from Γ to the zone's boundary. In HSE06 the neutral adatom has moved one of the sheet's atoms 1.5 Å off its site, so this isn't a plain adatom's value.", "HSE06": 0.6, "r²SCAN+rVV10": 0.53, "rev-vdW-DF2": 0.43}, {"member": "S_ad in PtS₂", "note": "The defect overlaps its images, so this value depends on the cell's size. In r²SCAN+rVV10 it moves by +0.13 eV from Γ to the zone's boundary.", "HSE06": 0.73, "r²SCAN+rVV10": 0.65, "rev-vdW-DF2": 0.56}, {"member": "S_ad in SnS₂", "HSE06": 0.92, "r²SCAN+rVV10": 0.95, "rev-vdW-DF2": 0.74}, {"member": "S_ad in SnSe₂", "note": "In HSE06 the neutral adatom has moved one of the sheet's atoms 1.4 Å off its site, so this isn't a plain adatom's value.", "HSE06": 0.68, "r²SCAN+rVV10": 0.69, "rev-vdW-DF2": 0.46}, {"member": "S_ad in PdSe₂", "HSE06": 0.71, "r²SCAN+rVV10": 0.62, "rev-vdW-DF2": 0.56}, {"member": "S_ad in GaSe", "note": "In HSE06 the neutral adatom has moved one of the sheet's atoms 1.5 Å off its site, so this isn't a plain adatom's value.", "HSE06": 1.36, "r²SCAN+rVV10": 1.46, "rev-vdW-DF2": 1.27}, {"member": "S_ad in GaS", "note": "At the charge 0 the same atoms were 1.3 eV lower as another defect, in HSE06, which isn't counted.", "HSE06": 1.54, "r²SCAN+rVV10": 1.51, "rev-vdW-DF2": 1.42}, {"member": "S_ad in SnS", "HSE06": 0.28, "r²SCAN+rVV10": 0.27, "rev-vdW-DF2": 0.5}, {"member": "S_ad in GeS", "note": "At the charge 0, r²SCAN+rVV10 has another shape or spin than HSE06, and rev-vdW-DF2 starts from that.", "HSE06": 0.07, "r²SCAN+rVV10": 0.07, "rev-vdW-DF2": 0.33}, {"member": "S_ad in MoSSe on the S face", "HSE06": 1.14, "r²SCAN+rVV10": 1.04, "rev-vdW-DF2": 1.02}, {"member": "S_ad in MoSSe on the Se face", "HSE06": 1.39, "r²SCAN+rVV10": 1.33, "rev-vdW-DF2": 1.31}, {"member": "S_ad in WSSe on the S face", "HSE06": 1.3, "r²SCAN+rVV10": 1.19, "rev-vdW-DF2": 1.18}, {"member": "S_ad in WSSe on the Se face", "note": "At the charge 0 the same atoms were 0.5 eV lower as another defect, in HSE06, which isn't counted.", "HSE06": 1.52, "r²SCAN+rVV10": 1.47, "rev-vdW-DF2": 1.44}, {"member": "S_ad in PdS₂", "note": "At the charge 0, r²SCAN+rVV10 has another shape or spin than HSE06, and rev-vdW-DF2 starts from that.", "HSE06": 0.85, "r²SCAN+rVV10": 0.74, "rev-vdW-DF2": 0.74}, {"member": "S_ad in TiS₃", "note": "The defect overlaps its images, so this value depends on the cell's size. In r²SCAN+rVV10 it moves by +0.14 eV from Γ to the zone's boundary. At the charge 0, r²SCAN+rVV10 has another shape or spin than HSE06, and rev-vdW-DF2 starts from that.", "HSE06": 1.27, "r²SCAN+rVV10": 1.25, "rev-vdW-DF2": 1.05}], "agreement": {"margin": 0.1, "all methods": {"on_each_member's_sign": {"agree": 25, "disagree": 0, "too_close_to_tell": 2}, "on_each_pair's_order": {"agree": 276, "disagree": 1, "too_close_to_tell": 74}}, "r²SCAN+rVV10 against HSE06": {"on_each_member's_sign": {"agree": 25, "disagree": 0, "too_close_to_tell": 2}, "on_each_pair's_order": {"agree": 289, "disagree": 0, "too_close_to_tell": 62}, "mean_difference": -0.0256, "mean_absolute_difference_as_percent_of_the_mean_size": 6.1, "mean_absolute_difference_in_changes_between_members_as_percent_of_their_mean_size": 13.7}, "rev-vdW-DF2 against HSE06": {"on_each_member's_sign": {"agree": 25, "disagree": 0, "too_close_to_tell": 2}, "on_each_pair's_order": {"agree": 293, "disagree": 1, "too_close_to_tell": 57}, "mean_difference": -0.0867, "mean_absolute_difference_as_percent_of_the_mean_size": 12.3, "mean_absolute_difference_in_changes_between_members_as_percent_of_their_mean_size": 18.2}}}, {"quantity": "the (+1/0) level, in eV above the middle of each method's own gap", "methods_and_checks": ["Plane-wave DFT, of single defects or pairs in free-standing monolayers, in cells of 72 to 252 sites at Γ, with no spin–orbit coupling. Each charge's lowest shape and spin was searched for, and charged cells are corrected to a lone defect. HSE06, r²SCAN+rVV10 and rev-vdW-DF2 are relaxed on their own lattices. The screened hybrid, whose exact exchange follows the sheet's screening, is a single point on HSE06's structure. X_Y is X on a site of Y, v a vacancy, ad an adatom and i an interstitial. The levels missed their lab check, by about 15% of the gap against 12 that were measured on substrates, and ordered those no better than chance. HSE06's type of doping was right in 24 of 26 cases. No formation energy was checked against a measurement."], "members": [{"member": "S_ad in MoS₂", "note": "HSE06's gap is 2.22 eV. The defect overlaps its images, so this value depends on the cell's size.", "HSE06": -1.36, "screened hybrid": -1.3}, {"member": "S_ad in WS₂", "note": "No such level was found in or near the gap."}, {"member": "S_ad in WSe₂", "note": "No such level was found in or near the gap."}, {"member": "S_ad in MoSe₂", "note": "No such level was found in or near the gap."}, {"member": "S_ad in MoTe₂", "note": "No such level was found in or near the gap."}, {"member": "S_ad in h-BN", "note": "HSE06's gap is 5.67 eV.", "HSE06": -3.03, "screened hybrid": -2.83}, {"member": "S_ad in InSe", "note": "HSE06's gap is 2.27 eV. In HSE06 the neutral adatom has moved one of the sheet's atoms 1.4 Å off its site, so this isn't a plain adatom's value. In HSE06 and the screened hybrid the perfect sheet's own level for trapped holes is deeper than this one or within 0.2 eV of it, so in this step the defect holds them little better, if at all. At the charge +1 the same atoms were 0.2 eV lower as another defect, in r²SCAN+rVV10's rough search, which isn't counted.", "HSE06": -1.26, "screened hybrid": -1.29, "r²SCAN+rVV10": -1.23, "rev-vdW-DF2": -0.94}, {"member": "S_ad in phosphorene", "note": "No such level was found in or near the gap."}, {"member": "S_ad in HfS₂", "note": "HSE06's gap is 2.18 eV. At the charge +1, r²SCAN+rVV10 has another shape or spin than HSE06, and rev-vdW-DF2 starts from that. In HSE06 the charge +1 is never the lowest (negative U).", "HSE06": -1.0, "screened hybrid": -1.0, "r²SCAN+rVV10": -1.0, "rev-vdW-DF2": -1.01}, {"member": "S_ad in ZrS₂", "note": "HSE06's gap is 2.05 eV. In HSE06 the perfect sheet's own level for trapped holes is deeper than this one or within 0.2 eV of it, so in this step the defect holds them little better, if at all. In HSE06 the charge +1 is never the lowest (negative U).", "HSE06": -0.9, "screened hybrid": -0.89, "r²SCAN+rVV10": -0.86, "rev-vdW-DF2": -0.84}, {"member": "S_ad in HfSe₂", "note": "HSE06's gap is 1.36 eV. In HSE06 the neutral adatom has moved one of the sheet's atoms 1.3 Å off its site, so this isn't a plain adatom's value. At the charge +1 the carrier is lower when spread over the cell in HSE06 and r²SCAN+rVV10, where a higher state that holds it is counted. In HSE06 the charge +1 is never the lowest (negative U).", "HSE06": -1.13, "screened hybrid": -1.12, "r²SCAN+rVV10": -1.09}, {"member": "S_ad in ZrSe₂", "note": "No such level was found in or near the gap, though a (+2/0) level was."}, {"member": "S_ad in PtSe₂", "note": "No such level was found in or near the gap."}, {"member": "S_ad in PtS₂", "note": "HSE06's gap is 2.69 eV.", "HSE06": -1.35, "screened hybrid": -1.32, "r²SCAN+rVV10": -1.25, "rev-vdW-DF2": -1.22}, {"member": "S_ad in SnS₂", "note": "HSE06's gap is 2.52 eV. In HSE06 the charge +1 is never the lowest (negative U).", "HSE06": -0.59, "screened hybrid": -0.61, "r²SCAN+rVV10": -0.65, "rev-vdW-DF2": -0.67}, {"member": "S_ad in SnSe₂", "note": "HSE06's gap is 1.52 eV. In HSE06 the neutral adatom has moved one of the sheet's atoms 1.4 Å off its site, so this isn't a plain adatom's value. In HSE06 the charge +1 is never the lowest (negative U).", "HSE06": -0.63, "screened hybrid": -0.64, "r²SCAN+rVV10": -0.62, "rev-vdW-DF2": -0.53}, {"member": "S_ad in PdSe₂", "note": "HSE06's gap is 2.21 eV. At the charge +1, r²SCAN+rVV10 has another shape or spin than HSE06, and rev-vdW-DF2 starts from that. At the charge +1 the carrier is lower when spread over the cell in HSE06 and r²SCAN+rVV10, where a higher state that holds it is counted.", "HSE06": -1.66, "screened hybrid": -1.59, "r²SCAN+rVV10": -1.64, "rev-vdW-DF2": -1.6}, {"member": "S_ad in GaSe", "note": "HSE06's gap is 2.85 eV. In HSE06 the neutral adatom has moved one of the sheet's atoms 1.5 Å off its site, so this level may join two forms. In HSE06 and the screened hybrid the perfect sheet's own level for trapped holes is deeper than this one or within 0.2 eV of it, so in this step the defect holds them little better, if at all.", "HSE06": -1.59, "screened hybrid": -1.63, "r²SCAN+rVV10": -1.58}, {"member": "S_ad in GaS", "note": "HSE06's gap is 3.24 eV. At the charge 0 the same atoms were 1.3 eV lower as another defect, in HSE06, which isn't counted.", "HSE06": -1.42, "screened hybrid": -1.44, "r²SCAN+rVV10": -1.51}, {"member": "S_ad in SnS", "note": "HSE06's gap is 2.23 eV. In HSE06 the perfect sheet's own level for trapped holes is deeper than this one or within 0.2 eV of it, so in this step the defect holds them little better, if at all. At the charge +1, r²SCAN+rVV10 has another shape or spin than HSE06, and rev-vdW-DF2 starts from that. In HSE06 the charge +1 is never the lowest (negative U).", "HSE06": -1.01, "screened hybrid": -1.08, "r²SCAN+rVV10": -1.08}, {"member": "S_ad in GeS", "note": "HSE06's gap is 2.46 eV. At the charge 0, r²SCAN+rVV10 has another shape or spin than HSE06, and rev-vdW-DF2 starts from that.", "HSE06": -1.16, "screened hybrid": -1.17, "r²SCAN+rVV10": -1.22, "rev-vdW-DF2": -1.06}, {"member": "S_ad in MoSSe on the S face", "note": "HSE06's gap is 2.10 eV.", "HSE06": -1.28, "screened hybrid": -1.22, "r²SCAN+rVV10": -1.13, "rev-vdW-DF2": -1.09}, {"member": "S_ad in MoSSe on the Se face", "note": "No such level was found in or near the gap."}, {"member": "S_ad in WSSe on the S face", "note": "HSE06's gap is 2.24 eV. The defect overlaps its images, so this value depends on the cell's size.", "HSE06": -1.38, "screened hybrid": -1.33}, {"member": "S_ad in WSSe on the Se face", "note": "No such level was found in or near the gap."}, {"member": "S_ad in PdS₂", "note": "No such level was found in or near the gap."}, {"member": "S_ad in TiS₃", "note": "HSE06's gap is 1.09 eV. At the charge 0, r²SCAN+rVV10 has another shape or spin than HSE06, and rev-vdW-DF2 starts from that.", "HSE06": -0.12, "screened hybrid": -0.1, "r²SCAN+rVV10": -0.19}], "agreement": {"margin": 0.1, "all methods": {"on_each_member's_sign": {"agree": 16, "disagree": 0, "too_close_to_tell": 1}, "on_each_pair's_order": {"agree": 105, "disagree": 1, "too_close_to_tell": 30}}, "screened hybrid against HSE06": {"on_each_member's_sign": {"agree": 16, "disagree": 0, "too_close_to_tell": 1}, "on_each_pair's_order": {"agree": 113, "disagree": 0, "too_close_to_tell": 23}, "mean_difference": 0.0182, "mean_absolute_difference_as_percent_of_the_mean_size": 3.4, "mean_absolute_difference_in_changes_between_members_as_percent_of_their_mean_size": 10.3}, "r²SCAN+rVV10 against HSE06": {"on_each_member's_sign": {"agree": 14, "disagree": 0}, "on_each_pair's_order": {"agree": 74, "disagree": 0, "too_close_to_tell": 17}, "mean_difference": 0.00357, "mean_absolute_difference_as_percent_of_the_mean_size": 5.0, "mean_absolute_difference_in_changes_between_members_as_percent_of_their_mean_size": 16.5}, "rev-vdW-DF2 against HSE06": {"on_each_member's_sign": {"agree": 9, "disagree": 0}, "on_each_pair's_order": {"agree": 25, "disagree": 0, "too_close_to_tell": 11}, "mean_difference": 0.0967, "mean_absolute_difference_as_percent_of_the_mean_size": 10.7, "mean_absolute_difference_in_changes_between_members_as_percent_of_their_mean_size": 31.9}}}, {"quantity": "the (0/-1) level, in eV above the middle of each method's own gap", "methods_and_checks": ["Plane-wave DFT, of single defects or pairs in free-standing monolayers, in cells of 72 to 252 sites at Γ, with no spin–orbit coupling. Each charge's lowest shape and spin was searched for, and charged cells are corrected to a lone defect. HSE06, r²SCAN+rVV10 and rev-vdW-DF2 are relaxed on their own lattices. The screened hybrid, whose exact exchange follows the sheet's screening, is a single point on HSE06's structure. X_Y is X on a site of Y, v a vacancy, ad an adatom and i an interstitial. The levels missed their lab check, by about 15% of the gap against 12 that were measured on substrates, and ordered those no better than chance. HSE06's type of doping was right in 24 of 26 cases. No formation energy was checked against a measurement."], "members": [{"member": "S_ad in MoS₂", "note": "No such level was found in or near the gap."}, {"member": "S_ad in WS₂", "note": "HSE06's gap is 2.36 eV.", "HSE06": 1.57, "screened hybrid": 1.52, "r²SCAN+rVV10": 1.44, "rev-vdW-DF2": 1.29}, {"member": "S_ad in WSe₂", "note": "HSE06's gap is 2.08 eV. At the charge -1 the carrier is lower when spread over the cell in r²SCAN+rVV10, where a higher state that holds it is counted. At the charge 0 the same atoms were 0.7 eV lower as another defect, in HSE06, which isn't counted.", "HSE06": 1.3, "screened hybrid": 1.24, "r²SCAN+rVV10": 1.18, "rev-vdW-DF2": 1.04}, {"member": "S_ad in MoSe₂", "note": "HSE06's gap is 1.98 eV. In HSE06 and the screened hybrid the perfect sheet's own level for trapped electrons is deeper than this one or within 0.2 eV of it, so in this step the defect holds them little better, if at all.", "HSE06": 1.24, "screened hybrid": 1.23, "rev-vdW-DF2": 1.04}, {"member": "S_ad in MoTe₂", "note": "HSE06's gap is 1.57 eV. In HSE06 and the screened hybrid the perfect sheet's own level for trapped electrons is deeper than this one or within 0.2 eV of it, so in this step the defect holds them little better, if at all.", "HSE06": 0.72, "screened hybrid": 0.8, "r²SCAN+rVV10": 0.78}, {"member": "S_ad in h-BN", "note": "HSE06's gap is 5.67 eV.", "HSE06": 0.83, "screened hybrid": 0.96, "r²SCAN+rVV10": 0.45, "rev-vdW-DF2": 0.74}, {"member": "S_ad in InSe", "note": "HSE06's gap is 2.27 eV. In HSE06 the neutral adatom has moved one of the sheet's atoms 1.4 Å off its site, so this isn't a plain adatom's value. At the charge -1 the carrier is lower when spread over the cell in HSE06, where a higher state that holds it is counted. At the charge -1 the same atoms were 1.3 eV lower as another defect, in r²SCAN+rVV10's rough search, which isn't counted.", "HSE06": 1.59, "screened hybrid": 1.6, "r²SCAN+rVV10": 1.39}, {"member": "S_ad in phosphorene", "note": "No such level was found in or near the gap."}, {"member": "S_ad in HfS₂", "note": "HSE06's gap is 2.18 eV. In HSE06 the charge -1 is never the lowest (negative U).", "HSE06": 1.19, "screened hybrid": 1.21}, {"member": "S_ad in ZrS₂", "note": "HSE06's gap is 2.05 eV. In HSE06 the charge -1 is never the lowest (negative U).", "HSE06": 1.09, "screened hybrid": 1.06}, {"member": "S_ad in HfSe₂", "note": "HSE06's gap is 1.36 eV. In HSE06 the neutral adatom has moved one of the sheet's atoms 1.3 Å off its site, so this level may join two forms. In rev-vdW-DF2 a carrier spreads over the cell, unlike in HSE06. At the charge -1 the carrier is lower when spread over the cell in HSE06 and r²SCAN+rVV10, where a higher state that holds it is counted. In HSE06 the charge -1 is never the lowest (negative U).", "HSE06": 1.21, "screened hybrid": 1.17, "r²SCAN+rVV10": 1.09, "rev-vdW-DF2": 0.76}, {"member": "S_ad in ZrSe₂", "note": "HSE06's gap is 1.21 eV. In HSE06 the neutral adatom has moved one of the sheet's atoms 1.3 Å off its site, so this level may join two forms. In rev-vdW-DF2 a carrier spreads over the cell, unlike in HSE06. At the charge -1 the carrier is lower when spread over the cell in HSE06 and r²SCAN+rVV10, where a higher state that holds it is counted. In HSE06 the charge -1 is never the lowest (negative U).", "HSE06": 1.04, "screened hybrid": 0.98, "r²SCAN+rVV10": 0.93, "rev-vdW-DF2": 0.6}, {"member": "S_ad in PtSe₂", "note": "HSE06's gap is 1.98 eV. In HSE06 the neutral adatom has moved one of the sheet's atoms 1.5 Å off its site, so this level may join two forms. At the charge -1 the carrier is lower when spread over the cell in HSE06 and r²SCAN+rVV10, where a higher state that holds it is counted.", "HSE06": 1.39, "screened hybrid": 1.41, "r²SCAN+rVV10": 1.38, "rev-vdW-DF2": 1.36}, {"member": "S_ad in PtS₂", "note": "HSE06's gap is 2.69 eV. In HSE06 and the screened hybrid the perfect sheet's own level for trapped electrons is deeper than this one or within 0.2 eV of it, so in this step the defect holds them little better, if at all. At the charge -1, r²SCAN+rVV10 has another shape or spin than HSE06, and rev-vdW-DF2 starts from that.", "HSE06": 1.52, "screened hybrid": 1.46, "r²SCAN+rVV10": 1.35, "rev-vdW-DF2": 1.33}, {"member": "S_ad in SnS₂", "note": "No such level was found in or near the gap."}, {"member": "S_ad in SnSe₂", "note": "No such level was found in or near the gap."}, {"member": "S_ad in PdSe₂", "note": "HSE06's gap is 2.21 eV.", "HSE06": 1.23, "screened hybrid": 1.13, "r²SCAN+rVV10": 1.03, "rev-vdW-DF2": 0.99}, {"member": "S_ad in GaSe", "note": "HSE06's gap is 2.85 eV. In HSE06 the neutral adatom has moved one of the sheet's atoms 1.5 Å off its site, so this isn't a plain adatom's value. At the charge -1 the same atoms were 0.2 eV lower as another defect, in r²SCAN+rVV10's rough search, which isn't counted. In HSE06 the charge -1 is never the lowest (negative U).", "HSE06": 1.61, "screened hybrid": 1.63, "r²SCAN+rVV10": 1.41}, {"member": "S_ad in GaS", "note": "HSE06's gap is 3.24 eV. At the charge 0 the same atoms were 1.3 eV lower as another defect, in HSE06, which isn't counted.", "HSE06": 1.55, "screened hybrid": 1.56, "r²SCAN+rVV10": 1.6, "rev-vdW-DF2": 1.5}, {"member": "S_ad in SnS", "note": "HSE06's gap is 2.23 eV. In HSE06 the charge -1 is never the lowest (negative U).", "HSE06": 0.74, "screened hybrid": 0.74, "r²SCAN+rVV10": 0.57, "rev-vdW-DF2": 0.41}, {"member": "S_ad in GeS", "note": "HSE06's gap is 2.46 eV. At the charge 0, r²SCAN+rVV10 has another shape or spin than HSE06, and rev-vdW-DF2 starts from that.", "HSE06": 1.01, "screened hybrid": 0.95, "r²SCAN+rVV10": 0.92, "rev-vdW-DF2": 0.73}, {"member": "S_ad in MoSSe on the S face", "note": "No such level was found in or near the gap."}, {"member": "S_ad in MoSSe on the Se face", "note": "HSE06's gap is 2.10 eV.", "HSE06": 1.34, "screened hybrid": 1.26, "r²SCAN+rVV10": 1.2, "rev-vdW-DF2": 1.06}, {"member": "S_ad in WSSe on the S face", "note": "HSE06's gap is 2.24 eV. At the charge -1 the carrier is lower when spread over the cell in r²SCAN+rVV10, where a higher state that holds it is counted.", "HSE06": 1.44, "screened hybrid": 1.39, "r²SCAN+rVV10": 1.32, "rev-vdW-DF2": 1.18}, {"member": "S_ad in WSSe on the Se face", "note": "HSE06's gap is 2.24 eV. At the charge -1, r²SCAN+rVV10 has another shape or spin than HSE06, and rev-vdW-DF2 starts from that. At the charge 0 the same atoms were 0.5 eV lower as another defect, in HSE06, which isn't counted.", "HSE06": 1.32, "screened hybrid": 1.27, "r²SCAN+rVV10": 1.21, "rev-vdW-DF2": 1.05}, {"member": "S_ad in PdS₂", "note": "HSE06's gap is 2.19 eV. At the charge 0, r²SCAN+rVV10 has another shape or spin than HSE06, and rev-vdW-DF2 starts from that.", "HSE06": 1.48, "screened hybrid": 1.39}, {"member": "S_ad in TiS₃", "note": "No such level was found in or near the gap."}], "agreement": {"margin": 0.1, "all methods": {"on_each_member's_sign": {"agree": 21, "disagree": 0}, "on_each_pair's_order": {"agree": 148, "disagree": 3, "too_close_to_tell": 59}}, "screened hybrid against HSE06": {"on_each_member's_sign": {"agree": 21, "disagree": 0}, "on_each_pair's_order": {"agree": 158, "disagree": 0, "too_close_to_tell": 52}, "mean_difference": -0.0214, "mean_absolute_difference_as_percent_of_the_mean_size": 3.9, "mean_absolute_difference_in_changes_between_members_as_percent_of_their_mean_size": 19.9}, "r²SCAN+rVV10 against HSE06": {"on_each_member's_sign": {"agree": 17, "disagree": 0}, "on_each_pair's_order": {"agree": 102, "disagree": 1, "too_close_to_tell": 33}, "mean_difference": -0.127, "mean_absolute_difference_as_percent_of_the_mean_size": 11.1, "mean_absolute_difference_in_changes_between_members_as_percent_of_their_mean_size": 32.1}, "rev-vdW-DF2 against HSE06": {"on_each_member's_sign": {"agree": 15, "disagree": 0}, "on_each_pair's_order": {"agree": 75, "disagree": 1, "too_close_to_tell": 29}, "mean_difference": -0.243, "mean_absolute_difference_as_percent_of_the_mean_size": 19.5, "mean_absolute_difference_in_changes_between_members_as_percent_of_their_mean_size": 47.4}}}]}